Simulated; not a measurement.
{"formula": "Sc5RuAl4", "space_group": "P4/mmm", "property": "electric field gradients and quadrupole couplings", "method": {"name": "r²SCAN", "program": "dft", "known_error": "In our tests on 74 crystals, 83 quadrupole couplings of various elements lay typically 10% from the measured ones, and within 25% four times in five, though small ones can be far off."}, "notes": ["The gradients are for atoms at rest. Vzz is the tensor's principal value of largest size. A coupling is the size of eQVzz/h, for the isotope's tabulated quadrupole moment Q (Stone, IAEA, INDC(NDS)-0833, 2021). A site's number counts its element's sites in the structure's order."], "caution": "Some of these results are doubtful; see the notes after them.", "values": {"sites": {"Sc1": {"Vzz_1e21_V_per_m2": 0.11, "asymmetry": 0.0, "isotope": "45Sc", "quadrupole_coupling_size_MHz": 0.595, "highest_NQR_line_MHz": 0.127}, "Sc2": {"Vzz_1e21_V_per_m2": 0.14, "asymmetry": 0.0, "isotope": "45Sc", "quadrupole_coupling_size_MHz": 0.732, "highest_NQR_line_MHz": 0.157}, "Sc3": {"Vzz_1e21_V_per_m2": 1.19, "asymmetry": 0.0, "isotope": "45Sc", "quadrupole_coupling_size_MHz": 6.32, "highest_NQR_line_MHz": 1.36}, "Ru": {"Vzz_1e21_V_per_m2": 0.42, "asymmetry": 0.0, "isotope": "101Ru", "quadrupole_coupling_size_MHz": 4.73, "highest_NQR_line_MHz": 1.42}, "Al1": {"Vzz_1e21_V_per_m2": -0.26, "asymmetry": 0.0, "Vzz_axis": "along c", "isotope": "27Al", "quadrupole_coupling_size_MHz": 0.923, "highest_NQR_line_MHz": 0.277}, "Al2": {"Vzz_1e21_V_per_m2": -0.26, "asymmetry": 0.0, "Vzz_axis": "along c (towards a neighbouring Ru)", "isotope": "27Al", "quadrupole_coupling_size_MHz": 0.915, "highest_NQR_line_MHz": 0.274}}}, "structure": {"cell": {"a": 3.321, "c": 16.874}, "sites": [["Sc", "1a", 0, 0, 0], ["Sc", "2g", 0, 0, 0.2061], ["Sc", "2g", 0, 0, 0.4117], ["Ru", "1d", 0.5, 0.5, 0.5], ["Al", "2h", 0.5, 0.5, 0.103], ["Al", "2h", 0.5, 0.5, 0.3094]], "relaxed_in": "r²SCAN", "starting_structure": "a calculated one from the Alexandria database"}, "ground_state": {"method": "r²SCAN", "program": "dft", "energy_above_hull_meV_per_atom": 6, "magnetic_order": "none"}, "notes_on_the_results": {"notes": ["By Löwdin's projections, Al1's p orbital along the axis of Vzz holds 0.86 electrons, and the two across it 0.83 each on average; Al2's p orbital along the axis of Vzz holds 0.89 electrons, and the two across it 0.84 each on average. These counts move charge from anions to cations, so they compare only between sites with like neighbours, and to about 0.03 electron. In our tests an imbalance of under 0.2 electron followed the gradient poorly.", "At Sc1, Sc2, Sc3 and Ru, a coarser mesh of k-points may change the gradient by up to a quarter, or by 0.04 × 10²¹ V/m² where it is small."]}, "run_times": {"this_property": ["r²SCAN single point with electric field gradients (10 atoms, 2,166 k-points): 13 s on 16 vCPUs (AMD EPYC).", "r²SCAN single point with electric field gradients (10 atoms, 1,024 k-points): 22 s on 4 vCPUs (AMD EPYC).", "r²SCAN single point (10 atoms, 484 k-points): 16 s on 4 vCPUs (AMD EPYC).", "Together these used 6.0 vCPU-minutes."]}}